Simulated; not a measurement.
{"subject": "Segregation of W in place of Sc to the Σ5 (310)[001] symmetric tilt boundary of Al3Sc (L12)", "series": ["Guests in place of Sc at the Σ5 (310)[001] symmetric tilt boundary of Al3Sc (L12), in which the guest changes", "W in place of Sc at the grain boundaries of Al3Sc (L12), in which the boundary changes"], "method": "Plane-wave PAW r²SCAN, at a cutoff of 330 eV, with no spin–orbit coupling, zero-point energy or entropy. The periodic cell has 176 sites and one guest for every 1.06 nm² of the boundary, 8.2 Å from its images. Its size is fixed, and its second boundary, whose atoms are held, is 14.6 Å away. The learned potential PET-MAD proposed forms at the boundary from 42 starts. r²SCAN relaxed 6 of those forms, mostly the likeliest to be lowest. The perfect crystal, in a cell of 108 sites, was searched likewise. Throughout, the perfect crystal included, the guest replaces one Sc atom. It may prefer another sort of site, which isn't compared here. A guest beside a vacancy wasn't tried, and a large one may lie lower there. Relaxations ran to 0.015 eV/Å, looser than the program's default, on 4 k-points with a Gaussian smearing of 0.25 eV. Each energy is a single point on 19 k-points, at a smearing of 0.15 eV, with a search for lower electronic states, extrapolated to no smearing. In those the program solves a few k-points and interpolates to the rest, which isn't its default, and the search's trials take a coarser mesh. The other cells' meshes are about as dense. The other methods are such single points on r²SCAN's lowest structures, scaled to their own volume of Al3Sc: PBEsol (330 eV, lengths × 0.9961) and RPBE (330 eV, lengths × 1.0128). Neighbours are an element's atoms up to 1.25 times as far as its nearest. A Bader charge is left out where the program warned that the basins are ill-defined. A segregation energy is a form's energy less that of the guest's lowest form in the perfect crystal, so a negative one means that the boundary binds it. Whether the guest would dissolve or precipitate isn't tested.", "known_errors": "In our tests on 6 cases in conducting compounds, twice the area moved the lowest segregation energy by 0.03 eV on average (3% of the mean size, and at most 0.05 eV), and the change in the work of separation by 0.02 eV on average (2% of the mean size, and at most 0.03 eV). Harder searches on other potentials found a form over 0.05 eV lower, in the bulk or at the boundary, in 1 of 20 random cases, and on the faces in 1 of 20. The wider cells were of NiAl, RuAl and TiN, the searches were in those, ZrN and TaN, and neither had a silicide or an antisite.", "lab_check": "Too few measurements could be compared to pass or fail our segregation energies in conducting compounds. Against the only one, a loosely measured free energy in NiAl, r²SCAN bound the guest too strongly, by 438% of the measured size.", "clean_boundary": {"method": "r²SCAN", "crystal": "L12", "sigma": 5, "disorientation_deg": 36.87, "energy_J_m2": 0.948, "excess_volume_A": 0.36, "work_of_separation_J_m2": 2.34, "roomiest_hole_radius_A": 2.33, "roomiest_hole_radius_in_the_bulk_A": 2.04, "repeat_in_coincidence_cells": 1, "found_by": "A search of 14,203 trials on interatomic potentials, ranked by the learned PET-MAD, varied the grains' slide, the boundary's number of atoms and its repeat, at the crystal's composition. r²SCAN relaxed the lowest candidates, and this is the lowest of those that ended soundly, or the simplest that ties with it."}, "in_the_perfect_crystal": [{"form": "in place of Sc", "r²SCAN": {"site_without_the_guest": {"neighbours": "12 Al at a mean 2.89 Å", "Voronoi_volume_A3": 17.1}, "guest_to_neighbours_A": {"Al": [2.84, 2.84, 2.84, 2.84, 2.84, 2.84, 2.84, 2.84, 2.84, 2.84, 2.84, 2.84]}, "guest_Voronoi_volume_A3": 16.2, "largest_move_of_the_host_A": 0.05, "guest_Bader_charge_e": -2.49}}], "at_the_boundary": [{"form": "in place of Sc, 3.7 Å from the plane", "such_places_per_nm2": 1.89, "r²SCAN": {"site_without_the_guest": {"neighbours": "11 Al at a mean 2.87 Å and 6 Sc at a mean 3.97 Å", "Voronoi_volume_A3": 17.4}, "guest_to_neighbours_A": {"Al": [2.72, 2.77, 2.77, 2.78, 2.78, 2.79, 2.81, 2.81, 2.82, 2.89, 2.89], "Sc": [3.5, 3.96, 3.96, 4.09, 4.09, 4.34]}, "guest_Voronoi_volume_A3": 16.2, "largest_move_of_the_host_A": 0.12, "guest_Bader_charge_e": -2.93, "segregation_energy_eV": -0.78}}, {"form": "in place of Sc, 1.9 Å from the plane", "such_places_per_nm2": 1.89, "r²SCAN": {"site_without_the_guest": {"neighbours": "10 Al at a mean 2.88 Å and 6 Sc at a mean 3.87 Å", "Voronoi_volume_A3": 18.3}, "guest_to_neighbours_A": {"Al": [2.71, 2.73, 2.73, 2.76, 2.76, 2.76, 2.77, 2.83, 2.83, 2.89], "Sc": [3.55, 3.55, 3.9, 4.01, 4.09, 4.09]}, "guest_Voronoi_volume_A3": 16.6, "largest_move_of_the_host_A": 0.19, "segregation_energy_eV": -0.59}}, {"form": "in place of Sc, 2.2 Å from the plane", "such_places_per_nm2": 1.89, "r²SCAN": {"site_without_the_guest": {"neighbours": "11 Al at a mean 2.95 Å and 6 Sc at a mean 4.00 Å", "Voronoi_volume_A3": 19.0}, "guest_off_that_site_A": 0.35, "guest_to_neighbours_A": {"Al": [2.66, 2.72, 2.72, 2.79, 2.8, 2.8, 2.82, 2.82, 2.82, 2.83], "Sc": [3.46, 3.86, 4.04, 4.1, 4.1, 4.28]}, "guest_Voronoi_volume_A3": 16.8, "largest_move_of_the_host_A": 0.25, "guest_Bader_charge_e": -2.8, "segregation_energy_eV": -0.35}}, {"form": "in place of Sc, 3.2 Å from the plane (the tightest site)", "such_places_per_nm2": 1.89, "r²SCAN": {"site_without_the_guest": {"neighbours": "12 Al at a mean 2.91 Å", "Voronoi_volume_A3": 17.4}, "guest_to_neighbours_A": {"Al": [2.76, 2.77, 2.77, 2.79, 2.83, 2.83, 2.85, 2.85, 2.85, 2.97, 2.97, 2.98]}, "guest_Voronoi_volume_A3": 16.3, "largest_move_of_the_host_A": 0.09, "segregation_energy_eV": -0.21}}, {"form": "in place of Sc, 0.4 Å from the plane", "such_places_per_nm2": 1.89, "r²SCAN": {"site_without_the_guest": {"neighbours": "12 Al at a mean 3.08 Å and 4 Sc at a mean 3.75 Å", "Voronoi_volume_A3": 20.9}, "guest_to_neighbours_A": {"Al": [2.75, 2.75, 2.8, 2.8, 2.85, 2.92, 2.93, 2.93, 2.96, 2.96], "Sc": [3.51, 3.67, 4.1, 4.1]}, "guest_Voronoi_volume_A3": 18.5, "largest_move_of_the_host_A": 0.22, "guest_Bader_charge_e": -1.54, "segregation_energy_eV": -0.07}}, {"form": "in place of Sc, 0.8 Å from the plane (the roomiest site)", "such_places_per_nm2": 1.89, "r²SCAN": {"site_without_the_guest": {"neighbours": "12 Al at a mean 3.08 Å and 5 Sc at a mean 3.83 Å", "Voronoi_volume_A3": 20.9}, "guest_off_that_site_A": 0.45, "guest_to_neighbours_A": {"Al": [2.7, 2.76, 2.77, 2.78, 2.78, 2.82, 2.82, 2.84, 3.01, 3.03]}, "guest_Voronoi_volume_A3": 18.3, "largest_move_of_the_host_A": 0.48, "segregation_energy_eV": 0.48}}], "lowest_form": {"segregation_energy_eV": {"r²SCAN": -0.78, "PBEsol": -0.74, "RPBE": -0.71}, "agreement": "The methods agree on the sign. In r²SCAN, PBEsol and RPBE the boundary binds the guest. They span 0.07 eV, or 9% of the largest."}, "cohesion": {"method": "The cell is parted at the weakest cut that was found for the clean boundary (others may be as weak) by 13 Å of vacuum, with a dipole correction, and relaxed. The change in the work of separation is the guest's energy on the faces less that in its lowest form at the boundary (Rice and Wang's measure), so a positive one strengthens it and a negative one embrittles it. This is ideal brittle parting, with no plasticity, and it matters only as far as the guest gathers there. r²SCAN relaxed 3 of the potential's forms on the faces.", "lab_check": "Too few measurements could be compared to pass or fail our changes to cohesion in conducting compounds. r²SCAN had the right sign for 0 of 2 guests that mechanical tests find to strengthen NiAl's boundaries, or for 2 of 2 with the guest left where the cut finds it. No other compound was checked.", "with_the_guest_in_its_lowest_form_on_or_just_under_either_face": {"form": "in place of Sc, 3.4 Å beneath the outermost plane of a face that ends in Al", "r²SCAN": {"site_without_the_guest": {"neighbours": "11 Al at a mean 2.88 Å", "Voronoi_volume_A3": 18.4}, "guest_to_neighbours_A": {"Al": [2.67, 2.75, 2.76, 2.76, 2.76, 2.8, 2.8, 2.8, 2.82, 2.9, 2.91]}, "guest_Voronoi_volume_A3": 16.4, "largest_move_of_the_host_A": 0.2, "guest_Bader_charge_e": -3.04, "change_in_work_function_eV": -0.01, "segregation_energy_eV": -0.68}, "change_in_work_of_separation_eV_per_guest": {"r²SCAN": 0.1, "PBEsol": 0.11, "RPBE": 0.09}, "at_this_coverage": {"r²SCAN": {"J_m2": 0.02, "percent_of_the_clean_work": 0.6}}, "agreement": "The methods agree on the sign. In r²SCAN, PBEsol and RPBE it raises the work of separation of the boundary. They span 0.02 eV, or 18% of the largest."}, "with_the_guest_left_where_that_cut_finds_it": "the same form"}, "structure": {"about": "The lowest form at the boundary, relaxed in r²SCAN, in Å, from the guest outwards. The boundary is normal to z.", "cell": [[8.173, 0.0, 0.0], [4.087, 12.923, 0.0], [0.0, 0.0, 29.149]], "atoms": "W 0.00 0.00 0.00; Al 0.00 1.20 -2.44; Al 2.01 -0.73 -1.76; Al -2.01 -0.73 -1.76; Al -2.02 1.84 -0.53; Al 2.02 1.84 -0.53; Al 0.00 -2.60 -1.03; Al -1.97 0.59 1.91; Al 1.97 0.59 1.91; Al 0.00 2.43 1.42; Al -1.95 -1.91 0.94; Al 1.95 -1.91 0.94; Sc 0.00 -1.13 3.31; Sc 0.00 3.78 -1.17; Sc 0.00 -1.37 -3.72; Sc -4.09 -0.09 0.09; Sc 0.00 -4.06 1.55; Al -2.01 3.04 3.17; Al 2.01 3.04 3.17; Al -2.04 0.56 -4.38; Al 2.05 0.56 -4.38; Al 2.05 3.16 -3.09; Al -2.05 3.16 -3.09; Al -2.03 4.40 0.81; Al 2.03 4.40 0.81; Al 4.09 1.21 -2.45; Al -2.04 -3.29 -3.06; Al 2.04 -3.29 -3.06; Al 4.09 2.40 1.50; Al -4.09 -2.66 -1.08; Al 2.04 -4.55 -0.46; Al -2.04 -4.55 -0.46; Al -2.02 0.67 4.58; Al 2.02 0.67 4.58; Al -2.03 -3.24 3.34; Al 2.04 -3.24 3.35; Sc -4.09 -1.08 3.29; Sc 0.00 2.51 -5.02; Al 0.00 2.58 4.99; Sc 4.09 3.76 -1.14; Sc -4.09 -1.37 -3.69; Sc 0.00 -5.22 -2.39; Sc -4.09 -3.98 1.51; Sc 0.00 5.11 2.96; Al 0.00 -3.80 4.95; Al -2.04 -1.85 5.60; Al 2.05 -1.85 5.60; Al 0.00 -0.06 6.25; Al 0.00 5.10 -3.71; Al 0.00 -0.09 -6.33; Al 0.00 6.33 0.18; Al 2.05 5.74 -1.76; Al -2.05 5.74 -1.76; Al -2.04 -2.02 -5.67; Al 2.05 -2.02 -5.67; Al 0.00 -3.94 -5.00; Al -2.06 -6.00 1.86; Al 2.05 -6.00 1.85; Al 4.09 2.54 4.93; Sc 4.09 2.51 -5.02; Sc -4.09 -5.22 -2.39; Sc 4.09 5.07 2.93; Al -4.08 -3.81 4.93; Al -4.09 -0.06 6.23; Al -2.04 4.45 -5.67; Al 2.04 4.45 -5.67; Al -2.04 1.87 -6.97; Al 2.04 1.87 -6.97; Al 4.09 5.10 -3.70; Sc -2.05 4.51 5.67; Al 4.09 6.32 0.18; Al -4.09 -0.09 -6.33; Sc 2.05 4.51 5.67; Al -2.05 1.94 6.99; Al 2.05 1.93 6.99; Al 2.03 -5.81 4.39; Al -2.03 -5.81 4.39; Al -4.09 -3.94 -5.00; Al -2.04 -5.88 -4.34; Al 2.04 -5.88 -4.34; Al 0.00 -2.57 7.59; Sc 0.00 -2.68 -7.61; Al 0.00 3.81 -7.56; Al 0.00 3.88 7.58; Sc -2.05 -4.50 6.96; Sc 2.05 -4.50 6.96; Sc -2.04 -0.66 8.28; Sc 2.05 -0.66 8.28; Al -2.04 -4.61 -6.97; Al 2.05 -4.61 -6.97; Al -2.04 -0.73 -8.39; Al 2.05 -0.73 -8.39; Al 0.00 -6.45 6.17; Sc 0.00 1.22 -8.88; Sc 0.00 6.41 -6.28; Al 0.00 1.30 8.89; Al -4.08 -2.57 7.59; Sc -4.08 -2.68 -7.60; Al 4.09 3.80 -7.56; Al 4.09 3.88 7.58; Al -4.08 -6.45 6.16; Sc 4.09 1.22 -8.88; Sc 4.09 6.41 -6.28; Al 4.09 1.30 8.89; Al 0.00 -1.37 -10.17; Sc -2.04 3.24 9.52; Sc 2.05 3.24 9.52; Al 0.00 -5.15 8.89; Al -2.04 5.83 8.22; Al 2.04 5.83 8.22; Al -2.04 -3.22 9.56; Al 2.05 -3.22 9.56; Al 0.00 -1.29 10.21; Al -2.04 3.16 -9.58; Al 2.05 3.16 -9.58; Al -2.04 5.80 -8.32; Al 2.05 5.80 -8.32; Al -2.04 -3.37 -9.62; Al 2.05 -3.37 -9.62; Al 0.00 -5.33 -8.96; Al -4.08 -1.37 -10.17; Al -4.08 -5.15 8.89; Al -2.04 0.66 10.85; Al 2.05 0.66 10.85; Al -4.08 -1.29 10.21; Al 0.00 5.06 -9.96; Al -4.08 -5.33 -8.96; Al 0.00 5.19 10.17; Al 0.00 2.69 -11.37; Al 0.00 2.60 11.47; Sc -2.04 0.65 -11.60; Sc 2.05 0.65 -11.60; Al 0.00 -3.93 -11.21; Al 4.09 5.06 -9.96; Al 0.00 -3.86 11.49; Al 4.09 5.19 10.17; Al 4.09 2.69 -11.37; Al 4.09 2.60 11.47; Sc -2.04 -5.79 10.85; Sc 2.05 -5.79 10.85; Sc -2.04 -1.92 12.17; Sc 2.05 -1.92 12.17; Al -4.08 -3.93 -11.21; Al 0.00 -1.16 -12.71; Al -4.08 -3.86 11.49; Al 0.00 0.02 12.81; Sc -2.04 -6.06 -11.25; Sc 2.05 -6.06 -11.25; Al -2.04 4.54 12.11; Al 2.05 4.54 12.11; Al -4.08 -1.16 -12.71; Al 4.09 0.02 12.81; Sc -2.04 -3.15 -13.03; Sc 2.05 -3.15 -13.03; Al 0.00 5.13 -12.61; Al -2.04 3.32 -13.08; Al 2.05 3.32 -13.08; Sc -2.04 1.98 13.42; Sc 2.05 1.98 13.42; Al 0.00 1.35 -13.75; Al 4.09 5.13 -12.61; Al 0.00 -6.43 12.79; Al 0.00 -2.59 14.11; Al -2.04 -4.49 13.49; Al 2.05 -4.49 13.49; Al 4.09 1.35 -13.75; Al -2.04 -0.57 -14.39; Al 2.05 -0.57 -14.39; Al 0.00 3.89 14.05; Al 0.00 -5.19 -13.64; Al -4.08 -6.43 12.79; Al -4.08 -2.60 14.11; Al 4.09 3.89 14.05; Al -4.08 -5.19 -13.64; Sc -2.04 5.83 -14.49; Sc 2.05 5.83 -14.49"}, "run_times": ["relaxations with the learned potential PET-MAD, which propose the guest's sites, 3 runs (108 to 176 atoms): 73 to 271 s each on 16 vCPUs (AMD EPYC, Intel Xeon).", "r²SCAN relaxation, 16 runs (108 to 176 atoms): 29 to 530 s each on 8 vCPUs (AMD EPYC, Intel Xeon).", "r²SCAN single point, with a search for lower electronic states, in the DFT code, 2 runs (108 atoms): 216 to 308 s each on 8 vCPUs (AMD EPYC).", "PBEsol stresses of the perfect crystal, for its lattice, in the DFT code (4 atoms): 5 s on 16 vCPUs (AMD EPYC).", "PBEsol single point, with a search for lower electronic states, in the DFT code, 2 runs (108 atoms): 117 to 139 s each on 8 vCPUs (AMD EPYC).", "RPBE stresses of the perfect crystal, for its lattice, in the DFT code (4 atoms): 5 s on 16 vCPUs (AMD EPYC).", "RPBE single point, with a search for lower electronic states, in the DFT code, 2 runs (108 atoms): 106 to 137 s each on 8 vCPUs (AMD EPYC).", "r²SCAN single point, with a search for lower electronic states, in the DFT code, 2 runs (176 atoms): 31 to 44 s each on one H200.", "r²SCAN single point, with a search for lower electronic states, in the DFT code, 7 runs (176 atoms): 371 to 843 s each on 16 vCPUs (AMD EPYC).", "PBEsol single point, with a search for lower electronic states, in the DFT code, 3 runs (176 atoms): 225 to 689 s each on 16 vCPUs (AMD EPYC, Intel Xeon).", "RPBE single point, with a search for lower electronic states, in the DFT code, 2 runs (176 atoms): 385 to 493 s each on 16 vCPUs (AMD EPYC).", "PBEsol single point, with a search for lower electronic states, in the DFT code (176 atoms): 27 s on one H100.", "RPBE single point, with a search for lower electronic states, in the DFT code, 2 runs (176 atoms): 30 to 31 s each on one H100."]}